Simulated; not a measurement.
{"formula": "VMoCrMn", "space_group": "F-43m", "property": "orbital make-up of the electronic states", "method": {"name": "r²SCAN, with Löwdin's projections of the states", "program": "our DFT code", "known_error": "In our tests on 61 crystals, our DFT code and VASP agreed within 0.05 eV on a centre and 1 point on a share nine times in ten, but another choice of orbitals often changes a share by 10 to 60% of itself, and typically moves a centre by 0.1 eV, or by 0.3 for an early metal's d and 0.7 for a metal's p."}, "notes": ["Our DFT code projects the states on free atoms' orbitals, made orthogonal by Löwdin's method, and our own script averages over energy, so counts and shares are approximate.", "A shell's centre is the mean energy of the middle 80% of its filled states, over all its element's atoms, and its marks are the means around their 10% and 90% points. Its count includes its share of the bonds, so a formally empty shell has one too.", "Energies are from the Fermi level, and states are counted down to −12 eV, or −17 for V 3d, Mo 4d and Cr 3d. A shell may have gaps between its marks, so its centre is a mean and needn't be a level. Weight in a distant band can pull a mark far out, and the centre too.", "Densities of states are of both spins, and are converged to about 5%, except beside narrow peaks and in dips. Those at the Fermi level are averaged over about 0.1 eV, so beside a steep edge they take in its tail.", "The rest of the states lies in shells that aren't named, such as most elements' outer s, or in no orbital, as between the atoms. Most metals' empty p shells aren't projected on, so their neighbours' counts and shares take in part of that weight.", "The remaining notes are on the crystal's structure and ground state.", "r²SCAN puts the magnetic metals Cr, Fe and Co too low in energy beside many of their compounds, so one that has been made can seem unstable, most of all where that element is among its competing phases.", "r²SCAN can give a metal moments that are too large, or that the real one lacks, and can choose the wrong order."], "values": {"filled_shells": {"V 3d": {"electrons_per_atom": 3.8, "centre_eV": -2.14, "lower_mark_eV": -4.1, "upper_mark_eV": -0.8}, "Mo 4d": {"electrons_per_atom": 5.3, "centre_eV": -3.04, "lower_mark_eV": -4.6, "upper_mark_eV": -1.2}, "Cr 3d": {"electrons_per_atom": 5.2, "centre_eV": -2.21, "lower_mark_eV": -4.1, "upper_mark_eV": -1.0}, "Mn 3d": {"electrons_per_atom": 5.8, "centre_eV": -2.58, "lower_mark_eV": -4.1, "upper_mark_eV": -1.1}}, "states_at_the_fermi_level_per_eV_per_atom": 0.64, "mean_states_per_eV_per_atom_in_ranges_from_the_fermi_level": {"−1.5 to 0 eV": 0.9, "−0.3 to 0 eV": 0.44, "0 to 0.3 eV": 0.66, "0 to 1.5 eV": 1.23}, "shares_at_the_fermi_level_percent": {"Mn 3d": 26, "V 3d": 26, "Mo 4d": 23, "Cr 3d": 15, "the rest": 9}, "states_at_the_fermi_level_per_eV_per_atom_of_its_element": {"V 3d": 0.68, "Mo 4d": 0.6, "Cr 3d": 0.37, "Mn 3d": 0.68}}, "structure": {"cell": {"a": 5.945}, "sites": [["V", "4a", 0, 0, 0], ["Mo", "4b", 0.5, 0.5, 0.5], ["Cr", "4c", 0.25, 0.25, 0.25], ["Mn", "4d", 0.75, 0.75, 0.75]], "relaxed_in": "r²SCAN", "starting_structure": "a calculated one from the Alexandria database"}, "ground_state": {"method": "r²SCAN", "program": "our DFT code", "energy_above_hull_meV_per_atom": 148, "magnetic_order": "ferrimagnetic"}, "notes_on_the_results": {"notes": ["Within 1.5 eV of the Fermi level the density of states, per eV and atom and averaged over about 0.1 eV, is highest (2.05) at the upper end of that range. Within 1.5 eV of the Fermi level it is lowest (0.34) at −0.35 eV."]}, "run_times": {"this_property": ["Our DFT code, r²SCAN single point with density of states (4 atoms, 10×10×10 k-mesh, 19×19×19 k-mesh for the density of states, spin-polarised): 2.2 min on 4 vCPUs (Intel Xeon)."]}}